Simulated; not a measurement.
{"material": "amorphous Al₅₇Si₂₅Mg₁₈ oxide", "nominal_atomic_percent": {"Al": 22.49, "Mg": 7.1, "O": 60.55, "Si": 9.86}, "how_its_cells_were_made": "The learned potential PET-MAD-S 1.6 cooled 6 melts of about 98 atoms (starting temperature 3500 to 4300 K) at 76 to 95 K/ps, with its pressure corrected to DFT's, to 45% of their starting temperature, and then to 300 K in a few ps. VASP, in r²SCAN+rVV10 without spin, then relaxed each glass's atoms and volume at 0 K. Springs kept the hot anions from pairing. So fast a quench leaves more disorder than a real glass has, and the composition may really crystallise or unmix.", "cell": "Number 4 of 6. One cell's values scatter about the glass's.", "atoms_in_the_cell": {"Al": 22, "Mg": 7, "O": 60, "Si": 10}, "structure": {"method": "A learned potential's quench, last relaxed in r²SCAN+rVV10 by our DFT code.", "cubic_cell_side_angstrom": 10.619, "positions_angstrom": {"Al": [[4.01, 8.02, 5.44], [4.38, 0.59, 6.48], [5.88, 1.01, 9.13], [5.35, 9.0, 7.91], [8.03, 9.05, 8.05], [1.13, 8.29, 0.71], [6.09, 2.04, 4.16], [8.63, 1.13, 2.58], [6.69, 6.9, 6.02], [8.73, 9.17, 0.55], [5.58, 8.14, 2.82], [0.53, 3.39, 3.7], [0.7, 6.39, 2.52], [2.07, 3.08, 1.19], [6.19, 10.57, 1.54], [8.97, 2.75, 5.29], [6.71, 9.83, 4.79], [1.42, 1.78, 9.09], [4.43, 4.92, 10.4], [4.38, 5.22, 7.04], [0.62, 7.85, 5.36], [3.02, 1.44, 3.7]], "Mg": [[7.24, 4.03, 6.89], [0.12, 4.39, 6.91], [5.16, 2.71, 1.47], [8.98, 1.59, 7.95], [7.6, 6.71, 9.19], [10.06, 5.26, 10.57], [3.32, 0.1, 9.95]], "O": [[3.93, 7.93, 3.44], [2.72, 8.9, 0.39], [1.79, 2.33, 2.82], [9.79, 4.46, 4.88], [2.33, 1.75, 10.57], [6.59, 10.27, 8.26], [4.53, 2.23, 3.34], [7.9, 10.52, 1.23], [8.39, 10.52, 4.0], [8.23, 6.05, 0.3], [6.55, 7.75, 7.62], [10.56, 5.47, 8.7], [6.01, 5.36, 6.33], [6.03, 9.83, 3.16], [4.31, 9.44, 6.54], [3.77, 3.77, 6.23], [10.29, 1.92, 9.37], [7.91, 9.5, 6.16], [10.52, 9.44, 0.05], [1.52, 0.01, 8.8], [3.77, 6.73, 6.49], [4.3, 6.63, 0.23], [8.87, 8.04, 1.87], [6.56, 6.81, 2.38], [2.87, 10.4, 3.2], [9.5, 10.16, 8.31], [6.0, 3.96, 0.17], [5.76, 0.68, 5.34], [7.37, 4.85, 8.69], [5.26, 8.9, 1.14], [10.53, 6.87, 4.06], [3.01, 1.38, 5.58], [7.2, 2.96, 5.14], [6.87, 1.72, 2.56], [10.46, 9.36, 5.47], [9.08, 3.35, 7.01], [7.85, 8.59, 9.81], [1.74, 2.76, 7.7], [3.58, 3.91, 0.96], [7.11, 2.27, 8.94], [8.64, 3.48, 0.04], [5.89, 8.11, 4.95], [4.4, 8.95, 9.32], [2.23, 8.47, 4.97], [8.21, 6.58, 5.25], [0.55, 6.6, 6.56], [1.25, 3.33, 5.35], [0.55, 6.65, 0.78], [5.31, 0.89, 0.24], [9.37, 1.12, 6.07], [4.37, 1.04, 8.19], [9.64, 2.31, 3.68], [0.5, 3.62, 0.49], [9.85, 1.42, 1.33], [8.84, 5.58, 2.75], [9.02, 7.46, 7.87], [1.42, 8.17, 2.51], [4.29, 4.85, 8.71], [1.11, 4.78, 2.8], [0.76, 8.15, 8.69]], "Si": [[9.18, 10.28, 5.43], [2.49, 2.85, 6.26], [0.24, 9.67, 9.02], [9.23, 5.85, 4.31], [4.2, 8.2, 0.11], [9.95, 2.51, 0.22], [10.52, 6.91, 8.01], [7.26, 3.72, 9.8], [2.58, 8.86, 3.41], [8.04, 6.65, 1.78]]}}, "density": {"method": "The volume that VASP's r²SCAN+rVV10 gave after the learned potential's quench.", "known_error": "It was 4% from the measured density (root mean square) in 45 oxide glasses and dense films.", "g_per_cm3": 2.78}, "thermal_conductivity": {"method": "Calculated by the harmonic theory of Allen and Feldman, in r²SCAN+rVV10 without spin, by our plane-wave PAW DFT code. That relaxed the cell's atoms again at its volume, to 0.003 eV/Å, and found its force constants by perturbation theory, at 500 eV and Γ. They were interpolated to 4×4×4 wavevectors, with the long-ranged forces of the Born charges. A mode's diffusivity sums its couplings to the others by the heat flux, and we gave that sum's delta function a Gaussian's standard deviation of 1.5 meV, which is four spacings of the lower half of the modes. The modes have Bose–Einstein statistics, and the structure is frozen at every temperature. Anharmonicity, the long free paths of sound waves, any electrons' heat and a film's interfaces are left out.", "known_error": "It usually reads low, and it failed its check on films. For about 55 bulk oxide glasses at room temperature, it gave a median 0.8 of the measured value, and 0.65 to 1.1 for eight in ten. About a quarter of those were measured as diffusivities, which we multiplied by our own heat capacities. For 19 oxide and nitride films the median was 0.8 too, but that range was 0.5 to 1.6, and it predicted the changes between one laboratory's films no better than assuming none. In–Zn and In–Ga–Zn oxides read 0.45 to 0.75, and no oxide of Hf or Zr could be checked. Other temperatures are nearly unchecked, and the cold values can be much lower still, as Si₃N₄'s was at 100 K.", "at_300_k_w_per_m_k": 1.2, "along_x_y_and_z_at_300_k_w_per_m_k": [1.11, 1.18, 1.31], "by_temperature_w_per_m_k": {"100 K": 0.507, "150 K": 0.768, "200 K": 0.959, "250 K": 1.1, "300 K": 1.2, "400 K": 1.33, "500 K": 1.4, "600 K": 1.45}}, "dielectric_response": {"method": "Perturbation theory in r²SCAN+rVV10 by our DFT code, on a shifted 2×2×2 mesh, with the ions' part from the harmonic modes at Γ. One soft mode can dominate that part in a cell.", "known_error": "These weren't themselves checked against measurements. In 356 oxide cells both constants were a median 2% above those of a method in VASP, whose static constant erred by about 25% against measured oxides. That one was 1.6 to 1.8 times too high for five of nine films with much La or Zr, and only 0.4 to 0.6 of the four highest measured constants, those of Nb₂O₅, SrTa₂O₆, LaLuO₃ and a bismuth borate.", "electronic_dielectric_constant": 2.56, "static_dielectric_constant": 7.09, "mean_born_charges_e": {"Al": 2.7, "Mg": 2.03, "O": -1.74, "Si": 3.06}}, "run_times": ["r²SCAN+rVV10 relaxation, perturbation theory with a field and Allen–Feldman sums in our DFT code (99 atoms): 352 s on 16 vCPUs (AMD EPYC)."]}